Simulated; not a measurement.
{"formula": "C5H5ClCuN3O2", "space_group": "P2_1/c", "property": "electric field gradients and quadrupole couplings", "method": {"name": "r²SCAN+rVV10", "program": "dft", "known_error": "In our tests on 74 crystals, 83 quadrupole couplings of various elements lay typically 10% from the measured ones, and within 25% four times in five, though small ones can be far off."}, "notes": ["The gradients are for atoms at rest. Vzz is the tensor's principal value of largest size. A coupling is the size of eQVzz/h, for the isotope's tabulated quadrupole moment Q (Stone, IAEA, INDC(NDS)-0833, 2021). A site's number counts its element's sites in the structure's order.", "Our tests had no ²H, and no ¹⁴N in a molecule. Where water or a CH₃, NH₃ or NH₄ group turns, a measured coupling is an average, and can be far smaller.", "The remaining notes are on the crystal's structure and ground state.", "r²SCAN+rVV10 puts Cu's and Ag's filled d levels too high, so such a compound's gap is typically 0.6 to 1.1 eV too narrow, and can close."], "caution": "Some of these results are doubtful; see the notes after them.", "values": {"sites": {"Cu": {"Vzz_1e21_V_per_m2": -7.36, "asymmetry": 0.83, "Vzz_axis": "at 12° to its shortest bond (to N)", "isotope": "63Cu", "quadrupole_coupling_size_MHz": 39.1, "highest_NQR_line_MHz": 21.7}, "C1": {"Vzz_1e21_V_per_m2": 2.0, "asymmetry": 0.63}, "C2": {"Vzz_1e21_V_per_m2": 3.35, "asymmetry": 0.76}, "C3": {"Vzz_1e21_V_per_m2": 3.94, "asymmetry": 0.29}, "C4": {"Vzz_1e21_V_per_m2": 2.78, "asymmetry": 0.8}, "C5": {"Vzz_1e21_V_per_m2": 2.74, "asymmetry": 0.65}, "O1": {"Vzz_1e21_V_per_m2": -20.6, "asymmetry": 0.92, "isotope": "17O", "quadrupole_coupling_size_MHz": 12.8, "highest_NQR_line_MHz": 3.42}, "O2": {"Vzz_1e21_V_per_m2": -21.9, "asymmetry": 0.73, "isotope": "17O", "quadrupole_coupling_size_MHz": 13.6, "highest_NQR_line_MHz": 3.75}, "N1": {"Vzz_1e21_V_per_m2": -5.27, "asymmetry": 0.53, "isotope": "14N", "quadrupole_coupling_size_MHz": 2.61, "highest_NQR_line_MHz": 2.3}, "N2": {"Vzz_1e21_V_per_m2": -6.95, "asymmetry": 0.31, "isotope": "14N", "quadrupole_coupling_size_MHz": 3.44, "highest_NQR_line_MHz": 2.84}, "N3": {"Vzz_1e21_V_per_m2": -2.16, "asymmetry": 0.47, "isotope": "14N", "quadrupole_coupling_size_MHz": 1.07, "highest_NQR_line_MHz": 0.925}, "H1": {"Vzz_1e21_V_per_m2": 2.86, "asymmetry": 0.08, "isotope": "2H", "quadrupole_coupling_size_MHz": 0.198, "highest_NQR_line_MHz": 0.152}, "H2": {"Vzz_1e21_V_per_m2": 2.75, "asymmetry": 0.06, "isotope": "2H", "quadrupole_coupling_size_MHz": 0.19, "highest_NQR_line_MHz": 0.145}, "H3": {"Vzz_1e21_V_per_m2": 2.86, "asymmetry": 0.04, "isotope": "2H", "quadrupole_coupling_size_MHz": 0.197, "highest_NQR_line_MHz": 0.15}, "H4": {"Vzz_1e21_V_per_m2": 3.58, "asymmetry": 0.16, "isotope": "2H", "quadrupole_coupling_size_MHz": 0.247, "highest_NQR_line_MHz": 0.196}, "H5": {"Vzz_1e21_V_per_m2": 3.33, "asymmetry": 0.18, "isotope": "2H", "quadrupole_coupling_size_MHz": 0.23, "highest_NQR_line_MHz": 0.183}, "Cl": {"Vzz_1e21_V_per_m2": 5.67, "asymmetry": 0.89, "isotope": "35Cl", "quadrupole_coupling_size_MHz": 11.2, "highest_NQR_line_MHz": 6.29}}}, "structure": {"cell": {"a": 3.619, "b": 15.3, "c": 13.074, "beta": 92.43}, "sites": [["Cu", "4e", 0.1516, 0.0206, 0.4139], ["C", "4e", 0.0822, 0.2369, 0.2114], ["C", "4e", 0.093, 0.698, 0.0918], ["C", "4e", 0.0734, 0.6992, 0.7316], ["C", "4e", 0.1447, 0.1531, 0.2544], ["C", "4e", 0.1648, 0.7193, 0.6312], ["O", "4e", 0.4079, 0.6749, 0.4806], ["O", "4e", 0.4196, 0.584, 0.6084], ["N", "4e", 0.0602, 0.1352, 0.3532], ["N", "4e", 0.2897, 0.0891, 0.2001], ["N", "4e", 0.3392, 0.6553, 0.5701], ["H", "4e", 0.1621, 0.2493, 0.134], ["H", "4e", 0.1623, 0.6813, 0.0144], ["H", "4e", 0.1254, 0.6348, 0.7627], ["H", "4e", 0.3366, 0.0296, 0.2317], ["H", "4e", 0.3683, 0.1002, 0.1277], ["Cl", "4e", 0.3559, 0.0711, 0.5961]], "relaxed_in": "r²SCAN+rVV10", "starting_structure": "a measured one from the Crystallography Open Database"}, "ground_state": {"method": "r²SCAN+rVV10", "program": "dft", "energy_above_hull_meV_per_atom": 350, "magnetic_order": "none"}, "notes_on_the_results": {"notes": ["By Löwdin's projections, Cu's d orbitals hold 9.82 electrons, and dxy + dx²−y² − (dxz + dyz)/2 − dz² is +0.04, with z along the axis of Vzz. These counts move charge from anions to cations, so they compare only between sites with like neighbours, and to about 0.03 electron. A positive imbalance makes Vzz more positive, but uneven p orbitals, which aren't counted, often outweigh it.", "Where the asymmetry is near 1, Vzz's sign and axis say little."]}, "run_times": {"this_property": ["r²SCAN+rVV10 single point with electric field gradients (68 atoms, 60 k-points): 41 s on 16 vCPUs (AMD EPYC).", "r²SCAN+rVV10 single point (68 atoms, 60 k-points): 55 s on 16 vCPUs (AMD EPYC).", "Together these used 26 vCPU-minutes."]}}